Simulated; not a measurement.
{"formula": "KAuF4", "space_group": "I4/mcm", "property": "lattice thermal conductivity", "of": {"temperature_K": 600}, "method": {"name": "the phonons' Boltzmann equation with three-phonon, four-phonon and isotope scattering, and wave-like tunnelling between branches, on forces from r²SCAN", "program": "The DFT code, phono3py 4.13 and FourPhonon 1.3, with our own scripts for the force constants", "known_error": "In our tests near 300 K, some in PBEsol, crystals that were too anharmonic for this method or had imaginary modes came out at 0.3 to 4 times the measured value."}, "notes": ["Wavevectors q are in the reciprocal axes of the conventional cell.", "The values leave out spin–orbit coupling.", "The remaining notes are on the crystal's structure and ground state.", "In our tests on compounds of Rh, Ir, Pd, Pt or Au with oxygen or a halogen, the gap in r²SCAN was typically 30 to 50% narrower than HSE06's, which may itself be too wide.", "With spin–orbit coupling a gap in r²SCAN is usually too narrow, so it needn't be nearer the real one than the gap without."], "caution": "Some of these results are doubtful; see the notes after them.", "values": {"conductivity_W_per_m_K": null}, "structure": {"cell": {"a": 5.983, "c": 11.408}, "sites": [["K", "4a", 0, 0, 0.25], ["Au", "4d", 0, 0.5, 0], ["F", "16l", 0.1631, 0.6631, 0.1187]], "relaxed_in": "r²SCAN", "starting_structure": "a measured one from the Crystallography Open Database"}, "ground_state": {"method": "r²SCAN", "program": "dft", "energy_above_hull_meV_per_atom": 0, "magnetic_order": "none"}, "notes_on_the_results": {"notes": ["The conductivity isn't settled, since at 600 K the calculated widths of its phonons are on average 29.6% of their frequencies, counting none as over 100%, and we trust this perturbation theory only up to 8%. Without four-phonon scattering, whose calculated rates are unsure once they are so high, the mean width would be 7.3%. The fitted force constants give no imaginary phonon.", "The solution itself came to 0.87 W/(m K), as a mean over directions. That and the figures below may be far off, and count as no values. In our tests, crystals that were too anharmonic mostly came out at 0.4 to 0.9 times their measured conductivities, but CuI at 4 times. The force constants were fitted to the forces in 76 randomly displaced supercells, with Born charges found by perturbation theory with r²SCAN.", "By direction, the solution came to 0.73 W/(m K) in the plane of a and b, and 1.14 along c.", "The heat capacity is 2.33 MJ/(m³ K). In displacements as large as classical thermal motion's, the cubic forces are 28% of the harmonic ones. The strongest bonds set that figure, which says little of a loosely held atom. Over all the modes, most of which carry little heat, the phonons' widths are on average 29.6% of their frequencies, and would be 7.3% without four-phonon scattering. Four-phonon collisions make 44% of the scattering of those that carry the heat.", "Half of the heat is carried by phonons below 29 cm⁻¹, and nine tenths below 124, in a spectrum that reaches 629 and whose widest gap runs from 272 to 547. Half is carried by free paths of over 5.7 nm, in modes that hold 0.74% of the heat capacity. Half is carried by phonons that are faster than 1.5 km/s, and half by those that live longer than 2.9 ps. These medians follow whichever modes still carry the heat, so more scattering can raise them.", "By frequency, in steps of 20 cm⁻¹ from zero, the shares of the heat are 32, 40, 7, 1, 5, 4, 3 and 3%, with 5% above 160. By branch, counted from the lowest at each wavevector, the first 6 carry 33, 23, 22, 0, 0 and 0%, and the other 30 together 21%.", "These are the 8 modes with the largest shares of the heat on this mesh of 810 wavevectors, each with its number of equivalent wavevectors, its frequency, speed and lifetime, and their joint share: branch 3 at q = (1/9, 0, 0), ×4, 16 cm⁻¹, 2.6 km/s, 12 ps, 5.0%; branch 3 at q = (1/9, 0, 1/5), ×8, 25 cm⁻¹, 2.8 km/s, 4.9 ps, 3.9%; branch 1 at q = (1/9, 0, 1/5), ×8, 11 cm⁻¹, 1.3 km/s, 17 ps, 3.0%; branch 1 at q = (1/9, 0, 0), ×4, 10 cm⁻¹, 1.6 km/s, 19 ps, 2.9%; branch 3 at q = (0, 0, 1/5), ×2, 18 cm⁻¹, 2.9 km/s, 12 ps, 2.8%; branch 2 at q = (1/9, 0, 1/5), ×8, 14 cm⁻¹, 1.7 km/s, 9.6 ps, 2.8%; branch 1 at q = (1/9, 1/9, 1/5), ×8, 15 cm⁻¹, 1.5 km/s, 11 ps, 2.3%; branch 2 at q = (1/9, 1/9, 1/5), ×8, 15 cm⁻¹, 1.4 km/s, 12 ps, 2.0%. The modes nearest Γ also stand for the longer waves that the mesh misses, so their shares, and those of the lowest frequencies, depend on the mesh. The four-phonon rates are sampled at random, so the lifetime and share of a mode that is scattered mostly that way can be far off.", "It would be 54% higher without four-phonon scattering, the same with one isotope of each element, and the same by relaxation times. Tunnelling between modes gives 64% of it, or 0.55 W/(m K), which is left out of the shares of the heat above. Our own correction for the longest sound waves, which phono3py's mesh samples poorly, gives 5% of the conductivity. In grains of 100 nm, whose walls scatter every phonon, it is 0.83 W/(m K), or 95% as much. That includes 0.55 W/(m K) of tunnelling, which was calculated again with the walls' scattering added to the modes' widths. Of the heat in those grains, tunnelling aside, half is carried below 30 cm⁻¹ and nine tenths below 131, and the lowest three branches carry 76%. With tunnelling, the conductivity within such a grain is 0.70 W/(m K) along a, 0.70 along b and 1.10 along c. Tunnelling isn't calculated again for the mean values without four-phonon scattering and with one isotope of each element, but is held at 0.55 W/(m K).", "By the fitted force constants, the lowest optical mode at Γ is 55 cm⁻¹, moving the atoms mostly along c, with 73% of its kinetic energy on Au and 27% on F; and the lowest mode of the waves that double the cell, at q = (1/2, 0, 1/2), is 39 cm⁻¹, with 63% of its kinetic energy on Au and 28% on F. Under 40 cm⁻¹ the fit can be off by tens of cm⁻¹, and can hide a weak instability. A mode can be low because its atoms are heavy, so these shares needn't show which atom is held most loosely.", "At 600 K its phonons are strongly damped. Heat then also shifts their frequencies, which is left out, and can change the value by a third or more.", "A separate calculation of its harmonic spectrum, by frozen waves, found no imaginary mode at its own wavevectors."]}, "run_times": {"this_property": ["Drawing of randomly displaced supercells: 1 s on 4 vCPUs (AMD EPYC).", "r²SCAN single point, 62 runs: from 12 s (36 atoms, 4 k-points) to 36 s (60 atoms, 4 k-points) on 4 vCPUs (AMD EPYC), summing to 25 min.", "r²SCAN single point, 18 runs: from 9 s (48 atoms, 2×2×2 k-mesh) to 16 s (60 atoms, 9 k-points) on 16 vCPUs (AMD EPYC), summing to 3.5 min.", "r²SCAN DFPT permittivity and Born charges with their ground state (12 atoms, 75 k-points, further k-points of its own for the field's response): 12 s on 16 vCPUs (AMD EPYC).", "phono3py and FourPhonon, phonon Boltzmann transport with three-phonon scattering and randomly sampled four-phonon processes, after a fit of force constants to given forces (12 atoms, 810 three-phonon q-points): 3.1 min on 16 vCPUs (Intel Xeon).", "Together these used 3.5 vCPU-hours."]}}